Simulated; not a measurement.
{"formula": "CaCu4Au8", "space_group": "I4/mmm", "property": "Bader charges", "method": {"name": "r²SCAN, with Bader's analysis of the density", "program": "our DFT code", "known_error": "In our tests on over 100 crystals, our DFT code's and VASP's mean charges of an element differed by 0.01 e in the median, and by about 0.3 e at most, in perchlorates, where our DFT code's match a calculation with all the electrons."}, "notes": ["Sites are numbered by element in the order of the structure's list, and are given only where an element's atoms differ by 0.05 e or more.", "A Bader charge is not an oxidation state: in a salt it's usually smaller, and in an alloy it also counts how the atoms share the space.", "Our own script averages the atoms' charges, and gives any maximum of the density on a bond between two like atoms of a non-metal or metalloid to those atoms.", "Electrons between the atoms, as in an electride, count as an atom's unless the density has a maximum there.", "The values leave out spin–orbit coupling."], "values": {"mean_charges_e": {"Ca": 1.5, "Cu": 0.3, "Au": -0.34}, "charges_of_unlike_sites_e": {"Au1": -0.3, "Au2": -0.37}, "mean_basin_volumes_Å3": {"Ca": 13.0, "Cu": 11.4, "Au": 19.8}}, "structure": {"cell": {"a": 9.066, "c": 5.281}, "sites": [["Ca", "2a", 0, 0, 0], ["Cu", "8f", 0.25, 0.25, 0.25], ["Au", "8i", 0.3369, 0, 0], ["Au", "8j", 0.279, 0.5, 0]], "relaxed_in": "r²SCAN", "starting_structure": "a calculated one from the Open Quantum Materials Database"}, "ground_state": {"method": "r²SCAN", "program": "our DFT code", "energy_above_hull_meV_per_atom": 0, "magnetic_order": "none"}, "run_times": {"this_property": ["Our DFT code, r²SCAN single point with Bader charges (13 atoms, 384 k-points): 57 s on 4 vCPUs (Intel Xeon)."]}}